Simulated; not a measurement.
{"formula": "LaRh3Bi", "space_group": "Imma", "property": "plasma frequency and Fermi velocity", "method": {"name": "r²SCAN", "program": "The DFT code and BoltzTraP2 26.3.1", "known_error": "In our tests on 28 metals, its plasma frequencies missed the measured ones by 13% in the median and were mostly too high, most of all in the magnets Fe and FeSn, at 1.7 and 2.6 times the measured."}, "notes": ["BoltzTraP2 interpolated the bands from 1148 irreducible k-points. The sums over the Fermi surface are at 300 K, without spin–orbit coupling. The plasma frequency is Drude's, unscreened. All electrons are taken to have one mean free path λ, which isn't calculated. Correlations that make electrons heavier are left out."], "structure": {"cell": {"a": 5.714, "b": 7.771, "c": 9.028}, "sites": [["La", "4e", 0, 0.25, 0.4865], ["Rh", "4e", 0, 0.25, 0.7837], ["Rh", "8g", 0.25, 0.0535, 0.25], ["Bi", "4a", 0, 0, 0]], "relaxed_in": "r²SCAN", "starting_structure": "a calculated one from the Alexandria database"}, "values": {"plasma_frequency_eV": 3.47, "rms_fermi_velocity_1e5_m_per_s": 4.75, "resistivity_times_mean_free_path_1e-16_ohm_m2": 20.4, "lowest_plasma_frequency_eV": 3.03, "highest_plasma_frequency_eV": 3.9, "resistivity_times_mean_free_path_along_best_axis_1e-16_ohm_m2": 17.9, "resistivity_times_mean_free_path_along_worst_axis_1e-16_ohm_m2": 24.7}, "ground_state": {"method": "r²SCAN", "program": "dft", "energy_above_hull_meV_per_atom": 111, "magnetic_order": "none"}, "notes_on_the_results": {"notes": ["The plasma frequency is 3.90 eV along c, 3.43 along a and 3.03 along b, with a root mean square of 3.47. On their own k-mesh, these sums have 0.41 states per eV and atom at the Fermi level.", "The resistivity times λ is 17.9 × 10⁻¹⁶ Ω m² along c, 19.6 along a and 24.7 along b, with a harmonic mean of 20.4."]}, "run_times": {"this_property": ["r²SCAN single point with band energies, 7 runs (10 atoms, 256 k-points): from 6 s (bands at 71 k-points) to 32 s (bands at 1,148 k-points) on 16 vCPUs, summing to 2.2 min.", "BoltzTraP2, band interpolation and Boltzmann transport, 4 runs (10 atoms, 6 bands): from 4 s (71 irreducible k-points) to 9 s (1,148 irreducible k-points) on 4 vCPUs (AMD EPYC), summing to 22 s.", "Together these used 37 vCPU-minutes."]}}